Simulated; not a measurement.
{"property": "adsorption energy beyond DFT", "adsorbate": "SiH3(NMe2)", "adsorbate_name": "(dimethylamino)silane", "adsorbate_formula": "C2H9NSi", "surface": "bare Cu(111)", "series": ["Adsorption of the dimethylaminosilanes on bare Cu(111), changing the number of amino groups", "Adsorption of the monoaminosilanes on bare Cu(111), changing the amino group", "Adsorption of SiH3(NMe2) on the close-packed faces of bare metals, changing the metal", "Adsorption of SiH3(NMe2) on bare Cu, changing the face", "Adsorption of SiH3(NMe2) on the metals, nitrides and oxides that meet in selective deposition, changing the surface"], "definition": "The energy of the slab with one adsorbate, less those of the relaxed clean slab and the free adsorbate, so that a negative one means binding. It has no zero-point, thermal or spin–orbit term.", "slab": "The slab was cut from the bulk crystal, with 4 atomic layers. The lowest 2 are held at the bulk's places. Its cell has 64 Cu, and one adsorbate on one side, which is 1.14 per nm².", "structures": "A value beyond DFT is from single points on r²SCAN+rVV10's lattice and structures, and not at its own minimum. The structure with the adsorbate is the lowest found in which it stays whole, from poses that learned potentials proposed. Its Si is bonded to 2 Cu of the surface; 2 of its H are each bonded to 1 Cu of the surface; its N is bonded to 1 Cu of the surface.", "methods": {"RPA": "Exact exchange and the RPA's correlation on PBEsol's orbitals, with PAW, cutoffs of 570 eV for the orbitals and 200 eV for the response, and the DFT code's own corrections for that cutoff and for the mesh. It takes the whole slab, without spin, in a cell 24 Å high, with a shifted 2×2 mesh, and the free adsorbate in a box. The slab has Fermi–Dirac smearing of 0.1 eV.", "the functionals": "Plane-wave PAW DFT, with a dipole correction and Gaussian smearing of 0.2 eV, extrapolated to none. r²SCAN+rVV10 relaxed the slabs at a cutoff of 570 eV with a shifted 2×2 mesh, and their energies are single points with a shifted 4×4 mesh. rev-vdW-DF2 and vdW-DF2 each relaxed the lowest structure and its references again, with no search of its own (so a looser form may be lower in it) and with the slab scaled to its own lattice, at 510 eV (570 for vdW-DF2). The free adsorbate is in a box, at Γ with 0.01 eV of smearing, relaxed from a conformer that the learned potential OrbMol chose. The DFT code's cutoffs are the middle of a smooth edge, and its single points have its search for lower electronic states. The slab's runs have no spin."}, "known_errors": {"beyond DFT": "This sort of face and adsorbate is unchecked against measurements. Against 16 measured energies of NH₃ and small organic molecules on Cu, Ag, Au and Pt, RPA erred by 0.12 eV (18%) on average, and missed our marks for changes between like cases; r²SCAN+rVV10 erred by 0.22 eV (31%) in the same cases. In tests of convergence alone, a finer mesh or a higher response cutoff moved the RPA by 0.01 eV (1%) on average.", "the functionals": "Against 16 measured energies of NH₃ and small organic molecules on Cu, Ag, Au and Pt, r²SCAN+rVV10 failed our check. It missed them by 0.22 eV on average (31% of their mean), always binding too strongly, and changes between like cases by 0.22 eV (42%). The other methods' errors in the energies were 11% in rev-vdW-DF2, 34% in vdW-DF2 and 55% in RPBE (4 cases). None of those adsorbates had Si. Against the RPA on its own structures, on Cu, Ru, Mo and TiN, r²SCAN+rVV10 bound molecules more strongly by 0.42 eV on average (44%, in 38 cases), and atoms and radicals by 0.45 eV (12%, in 17). rev-vdW-DF2 did so by 21% and 13%. In 70 random cases, two searches that were at least as thorough as this one differed by over 0.05 eV in five (by up to 1.2 eV, or about 50%), and in a sixth only one of them found a minimum with the molecule whole. So a lower structure is missed in a few per cent or more. In 25 cases, 1.3 to 2 times the area moved the energy by 0.02 eV on average (1%), and 0.19 at most. On ten metallic faces two more held layers moved CO's and O's energies by 0.06 eV on average (2%), and by 0.13 at most."}, "doubts": ["Some of these results are doubtful; see the notes after them."], "adsorption_energy_eV": {"RPA": -0.5, "r²SCAN+rVV10": -1.26, "rev-vdW-DF2": -0.85, "vdW-DF2": -0.49}, "agreement": "All the methods agree on the sign.", "structure": {"about": "In Å, from the slab's nearest atom, with z along the outward normal.", "cell_ang": [[10.07, 0.0, 0.0], [-5.035, 8.721, 0.0], [0.0, 0.0, 27.0]], "adsorbate": ["Si 0.44 1.25 1.91", "H 1.35 2.60 1.59", "H -0.28 -0.22 1.58", "H 1.17 0.83 3.14", "C -2.15 1.36 2.92", "N -1.08 2.13 2.26", "C -0.95 3.43 2.92", "H -3.10 1.90 2.83", "H -1.93 1.22 3.98", "H -2.27 0.38 2.45", "H -1.90 3.98 2.83", "H -0.72 3.31 3.98", "H -0.17 4.03 2.45"], "nearest_atoms_of_the_slab": ["Cu 0.00 0.00 0.00", "Cu 1.30 2.25 0.00", "Cu -1.32 2.26 0.09", "Cu -0.01 4.46 -0.09", "Cu -2.57 0.03 -0.09", "Cu -1.28 -2.14 -0.07", "Cu 2.52 4.43 -0.07", "Cu 3.80 2.23 -0.07", "Cu 1.27 -2.16 -0.07", "Cu -2.54 4.43 -0.07", "Cu -3.81 2.23 -0.07", "Cu 2.54 0.04 -0.06", "Cu -5.05 0.05 -0.05", "Cu -1.27 6.60 -0.05", "Cu -3.79 -2.13 -0.05", "Cu 0.00 -1.40 -2.08", "Cu 2.51 2.95 -2.08", "Cu -1.25 0.78 -2.04", "Cu 0.00 2.94 -2.04"]}, "notes_on_the_results": {"doubts": ["The RPA's value includes a correction of +0.25 eV for its mesh, which may be too coarse."]}, "run_times": ["the RPA on PBEsol's orbitals, in the DFT code (77 atoms): 139 s on one H200.", "the RPA on PBEsol's orbitals, in the DFT code (64 atoms): 138 s on one H100.", "the RPA on PBEsol's orbitals, for the free adsorbate, in the DFT code (13 atoms): 30 s on one H200."]}